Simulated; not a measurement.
{"formula": "MgGa2SnAs4", "space_group": "I-42m", "property": "self-trapping of a carrier as a small polaron", "of": {"carrier": "electron"}, "method": {"name": "r²SCAN+rVV10 supercell at one k-point, searched from several distortions in PBEsol, with the carrier's self-interaction avoided by taking its energy from an orbital of the distorted, neutral cell and its forces from a run with a twentieth of it", "program": "VASP 6.6.1, with our DFT code for the permittivities", "known_error": "In 34 cases in oxides and halides, of which only three were free holes, it agreed with measurement on whether a carrier traps itself."}, "notes": ["A starting distortion around a single atom was calculated for Ga and Sn, and for no other element.", "The values leave out spin–orbit coupling.", "The remaining notes are on the crystal's structure and ground state.", "With spin–orbit coupling a gap in r²SCAN+rVV10 is usually too narrow, so it needn't be nearer the real one than the gap without."], "caution": "The crystal's structure or ground state is in some doubt; see the notes after the results.", "values": {"trapping_energy_eV": 0.0}, "structure": {"cell": {"a": 5.819, "c": 11.735}, "sites": [["Mg", "2a", 0, 0, 0], ["Ga", "4d", 0, 0.5, 0.25], ["Sn", "2b", 0, 0, 0.5], ["As", "8i", 0.2471, 0.2471, 0.1333]], "relaxed_in": "r²SCAN+rVV10", "starting_structure": "a calculated one from the Alexandria database"}, "ground_state": {"method": "r²SCAN+rVV10", "program": "our DFT code", "energy_above_hull_meV_per_atom": 24, "magnetic_order": "none"}, "notes_on_the_results": {"notes": ["The supercell has 48 atoms, and its images lie 10.9 Å apart. In that cell, at one mean-value k-point, away from Γ, VASP relaxed three starting distortions with PBEsol, in which none bound the electron, and then the likeliest of them with r²SCAN+rVV10. In r²SCAN+rVV10, at that k-point, the undistorted cell's lowest empty orbital is 44% on As, 42% on Ga and 12% on Sn, counting only what lies within spheres about the atoms, which would miss much of it if it is s-like.", "No self-trapped electron was found. From the likeliest starting structure it spread too far to count as localised in both functionals, even when the forces that it exerts on the atoms were artificially increased. So the trapping energy is given as 0. A large polaron, wider than the cell, isn't ruled out.", "The remaining notes are on the crystal's structure and ground state.", "At its size, the gap in r²SCAN+rVV10 is typically 20 to 40% too narrow, by our tests, and can be under half the real one."]}, "run_times": {"this_property": ["Our DFT code, r²SCAN single point, 2 runs (8 atoms): 5 s (75 k-points) and 13 s (200 k-points) on 4 vCPUs (Intel Xeon).", "Our DFT code, r²SCAN single point with band energies, 2 runs (8 atoms, 147 k-points): 10 s (bands at 3 k-points) and 12 s (bands at 70 k-points) on 4 vCPUs.", "Our DFT code, r²SCAN DFPT Γ-point phonons, permittivity and Born charges with their ground state (8 atoms, 147 k-points, further k-points of its own for the field's response): 62 s on 16 vCPUs (AMD EPYC).", "pydefect, finite-size charge corrections: 2 s on 4 vCPUs (Intel Xeon)."]}}